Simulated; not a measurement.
{"formula": "TiCo6As4", "space_group": "P-6m2", "property": "magnetocrystalline anisotropy and orbital moments", "method": {"name": "r²SCAN with spin–orbit coupling, in the projected form, by second variation, summed by tetrahedra, without the spins' canting", "program": "dft", "known_error": "On 20 ferromagnetic metals in our tests, given their measured structures and orders, it had the measured easy direction for 16 and the anisotropy constant within a factor of two for 10, but another order can reverse its sign. r²SCAN has no unique form for spins that can tilt. On 60 random magnets with small cells, in the DFT code but with smearing, older PAW data and coarser k-meshes, the spin–orbit part in its multicollinear form, which we trust less, differed from the projected form's by a median of 21%, and had the other sign for 6."}, "notes": ["The anisotropy is for 0 K, and includes the dipolar energy. We haven't tested the orbital moments against measurements.", "An element's sites are numbered as they come in the structure.", "The remaining notes are on the crystal's structure and ground state.", "r²SCAN puts the magnetic metals Cr, Fe and Co too low in energy beside many of their compounds, so one that has been made can seem unstable, most of all where that element is among its competing phases.", "r²SCAN can give a metal moments that are too large, or that the real one lacks, and can choose the wrong order."], "values": {"anisotropy_constant_MJ_per_m3": -0.49, "anisotropy_energy_meV_per_magnetic_atom": -0.061, "easy_plane_at_right_angles_to": "c", "direction_is_clear_of_the_k_point_error": true, "field_that_turns_it_out_of_the_plane_T": 3.0, "spin_magnetisation_T": 0.42, "orbital_moments_μB": {"spins along c": {"Ti": -0.014, "Co1": 0.027, "Co2": 0.012}, "spins along a": {"Ti": -0.004, "Co1": 0.013, "Co2": 0.023}}}, "structure": {"cell": {"a": 6.755, "c": 3.508}, "sites": [["Ti", "1a", 0, 0, 0], ["Co", "3j", 0.5353, 0.4647, 0], ["Co", "3k", 0.2, 0.8, 0.5], ["As", "1c", "1/3", "2/3", 0], ["As", "3k", 0.8172, 0.1828, 0.5]], "relaxed_in": "r²SCAN", "starting_structure": "a calculated one from the Alexandria database"}, "ground_state": {"method": "r²SCAN", "program": "dft", "energy_above_hull_meV_per_atom": 124, "magnetic_order": "ferromagnetic"}, "notes_on_the_results": {"notes": ["Spin–orbit coupling is added to the collinear state by second variation. In r²SCAN the spin moments within atomic spheres are Ti 0.83, Co1 0.73, Co2 0.79, As2 −0.04 μB. The magnetic atoms are taken to be those of Ti, Co1 and Co2.", "The spins lie in the plane at right angles to c. Along c they cost 0.061 meV per magnetic atom more, so K = −0.49 MJ/m³, to within about 0.04 from the k-points and how they are summed.", "In meV per magnetic atom, the energy along a less that along c is made of −0.049 from spin–orbit coupling in second variation with smearing, −0.011 from removing the smearing and −0.001 from the dipolar fields between the atoms (without a sample's shape). Half the change in each element's spin–orbit energy is Ti +0.010, Co −0.048, As −0.011. That splits what two elements cause together equally between them, and would add up to the first part if second order were exact.", "Orbital moments are means over a site's atoms, projected on orthogonalised (Löwdin) atomic orbitals, in second variation, and positive where parallel to the atom's spin.", "As a magnet it has no easy axis, and so no magnetic hardness.", "The dipolar part is summed over the spin density of the run without spin–orbit coupling. It leaves out each atom's field on itself, taking an atom to be all the points that lie nearest to it. With touching spheres as the atoms, it would be +0.000 meV per magnetic atom, in place of −0.001.", "In its projected form, r²SCAN sees the spin density only along the direction that is being tested, so a tilt of the spins away from that direction has no exchange field. Symmetry lets the spins cant when they lie along some of these directions. The projected form leaves out the energy of that canting, which can exceed the whole anisotropy, and reverse its sign.", "The finest k-mesh has 3,168 points. The directions' energies are summed on it by tetrahedra, which have no smearing but converge more slowly with the k-mesh. The density, the spin and orbital moments and the elements' shares have a Gaussian smearing of 0.1 eV. The PAW data and the cutoff, of 561 eV, are the defaults of the DFT code."]}, "run_times": {"this_property": ["r²SCAN single point (11 atoms, 396 k-points, spin-polarised): 52 s on 4 vCPUs (Intel Xeon).", "NumPy and SciPy, dipolar sum over the spin density: 7 s on 4 vCPUs (Intel Xeon).", "r²SCAN single point with force-theorem magnetic anisotropy, continued from the converged state (11 atoms, 396 k-points, 3,168-point k-mesh for the non-self-consistent bands, spin-polarised): 6.3 min on 4 vCPUs (Intel Xeon).", "Together these used 29 vCPU-minutes."]}}